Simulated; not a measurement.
{"formula": "Ba4IrAg3", "space_group": "Pm", "property": "electric field gradients and quadrupole couplings", "method": {"name": "r²SCAN", "program": "dft", "known_error": "These runs use's own PAW data, which differ from the ground state's."}, "notes": ["The gradients are for atoms at rest. Vzz is the tensor's principal value of largest size. A coupling is the size of eQVzz/h, for the isotope's tabulated quadrupole moment Q (Stone, IAEA, INDC(NDS)-0833, 2021). A site's number counts its element's sites in the structure's order.", "Spin–orbit coupling is left out, which can move the gradients at and beside Ir. In our tests it moved some heavy elements' by next to nothing, and Bi's in Bi₂Se₃ by over half."], "caution": "Some of these results are doubtful; see the notes after them.", "values": {"sites": {"Ba1": {"Vzz_1e21_V_per_m2": -5.34, "asymmetry": 0.04, "isotope": "137Ba", "quadrupole_coupling_size_MHz": 30.5, "highest_NQR_line_MHz": 15.2}, "Ba2": {"Vzz_1e21_V_per_m2": -7.89, "asymmetry": 0.4, "isotope": "137Ba", "quadrupole_coupling_size_MHz": 45.0, "highest_NQR_line_MHz": 23.1}, "Ba3": {"Vzz_1e21_V_per_m2": 6.19, "asymmetry": 0.92, "isotope": "137Ba", "quadrupole_coupling_size_MHz": 35.3, "highest_NQR_line_MHz": 20.0}, "Ba4": {"Vzz_1e21_V_per_m2": 6.73, "asymmetry": 0.76, "isotope": "137Ba", "quadrupole_coupling_size_MHz": 38.4, "highest_NQR_line_MHz": 20.9}, "Ir": {"Vzz_1e21_V_per_m2": 10.0, "asymmetry": 0.06, "Vzz_axis": "at 89° to its shortest bond (to Ag)", "isotope": "191Ir", "quadrupole_coupling_size_MHz": 198, "highest_NQR_line_MHz": 98.9}, "Ag1": {"Vzz_1e21_V_per_m2": 6.81, "asymmetry": 0.8}, "Ag2": {"Vzz_1e21_V_per_m2": 9.63, "asymmetry": 0.47}, "Ag3": {"Vzz_1e21_V_per_m2": 6.46, "asymmetry": 0.47}}}, "structure": {"cell": {"a": 6.518, "b": 4.755, "c": 8.653, "beta": 90.34}, "sites": [["Ba", "1a", 0, 0, 0], ["Ba", "1a", 0.2602, 0, 0.4764], ["Ba", "1b", 0.5059, 0.5, 0.8799], ["Ba", "1b", 0.7276, 0.5, 0.3285], ["Ir", "1a", 0.4994, 0, 0.137], ["Ag", "1a", 0.7675, 0, 0.6339], ["Ag", "1b", 0.2485, 0.5, 0.2036], ["Ag", "1b", 0.9907, 0.5, 0.6992]], "relaxed_in": "r²SCAN", "starting_structure": "a calculated one from the Open Quantum Materials Database"}, "ground_state": {"method": "r²SCAN", "program": "dft", "energy_above_hull_meV_per_atom": 58, "magnetic_order": "none"}, "notes_on_the_results": {"notes": ["By Löwdin's projections in the DFT code, Ir's d orbitals hold 8.37 electrons, and dxy + dx²−y² − (dxz + dyz)/2 − dz² is −0.04, with z along the axis of Vzz. These counts move charge from anions to cations, so they compare only between sites with like neighbours, and to about 0.03 electron. A positive imbalance makes Vzz more positive, but uneven p orbitals, which aren't counted, often outweigh it.", "The gradient at Ir is less sure than the known error says.", "At Ba1, Ba2, Ba3, Ba4, Ag1, Ag2 and Ag3, a coarser mesh of k-points may change the gradient by up to a quarter, or by 0.04 × 10²¹ V/m² where it is small.", "Where the asymmetry is near 1, Vzz's sign and axis say little."]}, "run_times": {"this_property": ["r²SCAN single point with electric field gradients (8 atoms, 1,512 k-points): 2.1 min on 16 vCPUs (Intel Xeon).", "r²SCAN single point with electric field gradients on a coarser k-mesh as a check (8 atoms, 700 k-points): 2.4 min on 4 vCPUs (Intel Xeon).", "r²SCAN single point (8 atoms, 336 k-points): 24 s on 16 vCPUs (AMD EPYC).", "Together these used 50 vCPU-minutes."]}}